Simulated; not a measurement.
{"formula": "Sr6Ca2Co3Fe5O24", "space_group": "P2", "property": "magnetic ground state among collinear orders", "method": {"name": "r²SCAN+U (U = 2.3 eV on Co and 2.5 eV on Fe)", "program": "dft", "known_error": "On oxides and halides with a U in our tests, it told rightly whether a magnet has a net moment or is an antiferromagnet in 158 of 184, missed measured ordered moments by 0.3 μB on average, and gave an order to 10 of 11 that really have none. Its competing phases and elements may have used any of our builds. Put on one zero, their energies agreed within 0.13 meV per atom in nine of ten, but about one magnetic run in fifty ended in another state."}, "notes": ["The moments are spins alone, and a site's is that within a sphere whose radius is about 0.4 of its atom's shortest bond.", "A label such as Co1 counts that element's sites, in the structure's order.", "The polarisation is averaged over about 0.1 eV."], "caution": "Some of these results are doubtful; see the notes after them.", "structure": {"cell": {"a": 7.647, "b": 7.66, "c": 7.687, "beta": 89.9}, "sites": [["Sr", "2e", 0.249, 0, 0.2513], ["Sr", "2e", 0.2477, 0.0006, 0.7488], ["Sr", "2e", 0.2479, 0.4995, 0.7493], ["Ca", "2e", 0.2476, 0.4995, 0.2551], ["Co", "1a", 0, 0.252, 0], ["Co", "1a", 0, 0.7477, 0], ["Co", "1c", 0.5, 0.7488, 0], ["Fe", "1b", 0, 0.2513, 0.5], ["Fe", "1b", 0, 0.7479, 0.5], ["Fe", "1c", 0.5, 0.2533, 0], ["Fe", "1d", 0.5, 0.2512, 0.5], ["Fe", "1d", 0.5, 0.7479, 0.5], ["O", "1a", 0, 0.0184, 0], ["O", "1a", 0, 0.4837, 0], ["O", "1b", 0, -0.0008, 0.5], ["O", "1b", 0, 0.4996, 0.5], ["O", "1c", 0.5, 0.5157, 0], ["O", "1c", 0.5, 0.9837, 0], ["O", "1d", 0.5, 0.0018, 0.5], ["O", "1d", 0.5, 0.4974, 0.5], ["O", "2e", -0.02, 0.2506, 0.2591], ["O", "2e", 0.0269, 0.7413, 0.2561], ["O", "2e", 0.2316, 0.75, -0.0196], ["O", "2e", 0.2599, 0.2577, 0.0261], ["O", "2e", 0.2503, 0.7494, 0.5237], ["O", "2e", 0.2509, 0.2565, 0.4751], ["O", "2e", 0.4731, 0.7426, 0.2564], ["O", "2e", 0.5225, 0.2498, 0.2483]], "relaxed_in": "r²SCAN+U (U = 2.3 eV on Co and 2.5 eV on Fe)", "starting_structure": "a calculated one from the Materials Project"}, "values": {"magnetic_order": "ferromagnetic", "kind_of_order_is_decided_in_this_method": true, "net_moment_μB_per_formula_unit": 29.0, "magnetisation_T": 0.75, "site_moments_μB": {"Co1": 2.43, "Co2": 2.46, "Co3": 2.53, "Fe1": 3.28, "Fe2": 3.36, "Fe3": 3.41, "Fe4": 3.44, "Fe5": 3.37, "O1": 0.2, "O2": 0.2, "O3": 0.03, "O5": 0.22, "O6": 0.22, "O7": 0.06, "O8": 0.05, "O9": 0.04, "O11": 0.22, "O12": 0.08, "O15": 0.03, "O16": 0.06}, "spin_polarisation_at_fermi_level_percent": 100, "whole_band_gap_of_the_insulating_spin_eV": 0.8, "list_of_orders": [{"order": "parallel spins", "energy_meV_per_magnetic_atom": 0}, {"order": "spins opposed in none of the Co3–Fe3 pairs at 3.80 Å, none of the Co1–Co2 pairs at 3.80 Å, none of the Fe1–Fe2 pairs at 3.80 Å, none of the Co1–Fe3 pairs at 3.82 Å, none of the Co1–Fe1 pairs at 3.84 Å and all of the Fe4–Fe5 pairs at 3.85 Å", "energy_meV_per_magnetic_atom": 23}, {"order": "spins opposed in none of the Co3–Fe3 pairs at 3.80 Å, none of the Co1–Co2 pairs at 3.80 Å, none of the Fe1–Fe2 pairs at 3.80 Å, half of the Co1–Fe3 pairs at 3.82 Å, none of the Co1–Fe1 pairs at 3.84 Å and none of the Fe4–Fe5 pairs at 3.85 Å", "energy_meV_per_magnetic_atom": 27}, {"order": "Co opposed to Fe (spins opposed in all of the Co3–Fe3 pairs at 3.80 Å, none of the Co1–Co2 pairs at 3.80 Å, none of the Fe1–Fe2 pairs at 3.80 Å, all of the Co1–Fe3 pairs at 3.82 Å, all of the Co1–Fe1 pairs at 3.84 Å and none of the Fe4–Fe5 pairs at 3.85 Å)", "energy_meV_per_magnetic_atom": 101}, {"order": "spins opposed in all of the Co3–Fe3 pairs at 3.80 Å, all of the Co1–Co2 pairs at 3.80 Å, all of the Fe1–Fe2 pairs at 3.80 Å, all of the Co1–Fe3 pairs at 3.82 Å, all of the Co1–Fe1 pairs at 3.84 Å and all of the Fe4–Fe5 pairs at 3.85 Å", "energy_meV_per_magnetic_atom": 312}]}, "ground_state": {"method": "r²SCAN+U", "program": "dft", "energy_above_hull_meV_per_atom": 43}, "notes_on_the_results": {"notes": ["By their coarse meshes of k-points, the list's energies can be several meV off.", "The pairs that O bridges at over 140° are Co–O–Fe at 3.80 to 3.86 Å (167 to 180°); Co–O–Co at 3.80 to 3.86 Å (171 to 180°); and Fe–O–Fe at 3.80 to 3.86 Å (168 to 180°).", "This is the lowest state found from 48 collinear starts. The list's distances and energies, per Co or Fe atom, are from rougher runs with fewer k-points, on the structure relaxed from parallel spins. With the two compared states relaxed and with the full k-points, the best other state lies 21 meV per Co or Fe atom higher. The list leaves out further states, from +29 up.", "The electrons with a U may settle in several states, and this is the lowest that a search found in this cell.", "It is a half-metal, with its gap in the minority spin.", "The crystal comes out as a metal with its U, which suits insulators: a U favours moments, and an order of charges or orbitals that would open a gap can be missed."]}}